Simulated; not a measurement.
{"formula": "TiC2N6H12F6", "space_group": "C2/m", "property": "Bader charges", "method": {"name": "r²SCAN+rVV10, with Bader's analysis of the density", "program": "our DFT code", "known_error": "In our tests on over 100 crystals, our DFT code's and VASP's mean charges of an element differed by 0.01 e in the median, and by about 0.3 e at most, in perchlorates, where our DFT code's match a calculation with all the electrons."}, "notes": ["A Bader charge is not an oxidation state: in a salt it's usually smaller, and in an alloy it also counts how the atoms share the space.", "Our own script averages the atoms' charges, and gives any maximum of the density on a bond between two like atoms of a non-metal or metalloid to those atoms.", "The remaining notes are on the crystal's structure and ground state.", "In a crystal of molecules, the gap in r²SCAN+rVV10 was typically 35 to 45% narrower than by G₀W₀ in our tests."], "values": {"mean_charges_e": {"Ti": 2.54, "C": 1.86, "N": -1.33, "H": 0.5, "F": -0.72}, "mean_basin_volumes_Å3": {"Ti": 6.4, "C": 4.2, "N": 16.2, "H": 2.6, "F": 15.3}}, "structure": {"cell": {"a": 12.844, "b": 7.343, "c": 5.889, "beta": 114.96}, "sites": [["Ti", "2a", 0, 0, 0], ["C", "4i", 0.2736, 0, 0.7251], ["N", "4i", 0.3775, 0, 0.7266], ["N", "8j", 0.2211, 0.157, 0.7208], ["H", "8j", 0.0796, 0.3816, 0.2591], ["H", "8j", 0.1438, 0.1587, 0.7284], ["H", "8j", 0.2363, 0.2235, 0.2577], ["F", "4i", 0.1601, 0, 0.175], ["F", "8j", 0.0126, 0.1808, 0.7887]], "relaxed_in": "r²SCAN+rVV10", "starting_structure": "a calculated one from the Materials Project"}, "ground_state": {"method": "r²SCAN+rVV10", "program": "our DFT code", "energy_above_hull_meV_per_atom": 2, "magnetic_order": "none"}, "notes_on_the_results": {"notes": ["The basins leave out 7% of the cell, where the density is under 0.001 electrons per bohr³.", "The remaining notes are on the crystal's structure and ground state.", "The crystal's relaxation began in space group Cm with 27 atoms in the primitive cell, and ended within 0.03 Å of the higher symmetry of space group C2/m."]}, "run_times": {"this_property": ["Our DFT code, r²SCAN+rVV10 single point with Bader charges (27 atoms, 150 k-points): 16 s on 16 vCPUs (AMD EPYC)."]}}